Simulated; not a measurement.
{"formula": "AsSF", "space_group": "P2_1/m", "property": "point defect", "of": {"defect": "As on S's site"}, "method": {"name": "HSE06 supercell at one k-point, with the atoms held where r²SCAN+rVV10 left them after a search in PBEsol, and corrected for its size", "program": "VASP 6.6.1, with our DFT code for the band gap and the permittivities, and pydefect 0.10.1 for the correction", "known_error": "This sort of defect wasn't checked systematically, but donors' levels deeper than 0.1 eV were 0.3 eV from measured ones on average, and anion vacancies' 0.5 eV; it binds localised holes less deeply than our study in r²SCAN, by up to 2 eV in the widest gaps."}, "notes": ["Charges from +1 to −1 were calculated, in a supercell of 48 atoms whose images lie 10.4 Å apart. There, at one mean-value k-point, away from Γ, VASP relaxed nine defect structures with PBEsol, and then, with r²SCAN+rVV10, the best at each charge that the defect held. A relaxation stops, often at its first step in the second functional, once it is predicted to gain under 4 meV more in the first or 8 meV in the second, and that gain is counted. One that runs out of steps may have up to 50 meV left. The size correction (after Kumagai and Oba) uses a static permittivity of 3.9 to 9.7 by axis.", "Only the nearest neighbours are listed, so longer bonds may be left out.", "The remaining notes are on the crystal's structure and ground state.", "The gap in r²SCAN+rVV10 is typically 20 to 30% too narrow, by our tests."], "caution": "Some of these results are doubtful; see the notes after them.", "values": {"host_band_gap_eV": 3.45, "stable_charges": [1, 0, -1], "transition_levels": [{"charges": "+1/0", "above_valence_band_eV": 0.53, "below_conduction_band_eV": 2.91}, {"charges": "0/-1", "above_valence_band_eV": 2.02, "below_conduction_band_eV": 1.43}]}, "structure": {"cell": {"a": 4.668, "b": 3.266, "c": 8.117, "beta": 92.7}, "sites": [["As", "2e", 0.2366, 0.25, 0.1702], ["S", "2e", 0.764, 0.25, 0.6393], ["F", "2e", 0.6166, 0.25, 0.1407]], "relaxed_in": "r²SCAN+rVV10", "starting_structure": "a calculated one from the Alexandria database"}, "ground_state": {"method": "r²SCAN+rVV10", "program": "our DFT code", "energy_above_hull_meV_per_atom": 54, "magnetic_order": "none"}, "notes_on_the_results": {"notes": ["VASP then ran HSE06 on four of the defect's structures and on the perfect cell, with the atoms held. Those are the states that were stable in r²SCAN or might become so, and the hybrid hasn't tested any other charge. The valence-band top is the perfect cell's highest level, moved by r²SCAN's step from its k-point to the true top, and the gap of 3.4 eV is HSE06's by our DFT code.", "As the Fermi level rises through the gap, the defect's charge goes from +1 to 0, then −1. (+1/0) lies 0.53 eV above the valence-band top and 2.91 eV below the conduction-band bottom. (0/−1) lies 2.02 eV above the valence-band top and 1.43 eV below the conduction-band bottom.", "Counting from the valence-band top, the study from r²SCAN+rVV10's energies, in the same gap, has (+1/0) unsettled at 0.21 eV; (0/−1) at 2.13 eV. That study's energy at a charge of 0 isn't plain r²SCAN's, whose self-interaction tends to spread a carrier. The trapped hole's energy is taken from its orbital, as calculated in the same structure without that carrier.", "At a charge of −1, it has 2 As at 2.35 Å, where S had 2 As at 2.25 Å, and lies 0.3 Å off the site. At a charge of 0, with one unpaired electron and 77% of the atoms' spin on one As, it has 2 As at 2.44 Å, where S had 2 As at 2.25 Å, and lies 0.3 Å off the site. At a charge of +1, it has 1 S at 2.38 Å and 2 As at 2.52 to 2.59 Å, where S had 2 As at 2.25 Å, and lies 0.9 Å off the site, and one S atom has moved 0.8 Å towards the defect's site.", "With self-interaction taken out, the study in r²SCAN traps a hole 2.13 eV from the valence-band top, at a charge of 0. Methods can differ by half an eV or more on such a carrier, even on one structure.", "At a charge of +1 at least one starting structure didn't settle, or rearranged the whole cell, and is left out.", "HSE06 often makes so wide a gap too narrow, by a few tenths of an eV or, in the widest, by over 2 eV, so levels may lie further from one edge or both than is given, and one just inside the true gap may be missed.", "The remaining notes are on the crystal's structure and ground state.", "The crystal's relaxation began in space group P-1 with 6 atoms in the primitive cell, and ended within 0.03 Å of the higher symmetry of space group P2_1/m.", "Started from a learned potential's guess instead, DFT relaxes the crystal into another form, with space group C2/m and 20.57 Å³ per atom, which is 5 meV per atom lower."]}, "run_times": {"this_property": ["Our DFT code, r²SCAN single point, 2 runs (6 atoms): 9 s (80 k-points) and 17 s (324 k-points) on 4 vCPUs (AMD EPYC).", "Our DFT code, r²SCAN single point with band energies, 3 runs (6 atoms, 80 k-points): from 10 s (bands at 75 k-points) to 12 s (bands at 60 k-points) on 4 vCPUs (AMD EPYC), summing to 33 s.", "Our DFT code, HSE06 single point with band energies (6 atoms, 80 k-points, bands at 6 k-points): 47 s on 16 vCPUs (AMD EPYC).", "Our DFT code, r²SCAN single point with band energies (6 atoms, 144 k-points, bands at 4 k-points): 13 s on 4 vCPUs (Intel Xeon).", "Our DFT code, r²SCAN DFPT Γ-point phonons, permittivity and Born charges with their ground state (6 atoms, 120 k-points, further k-points of its own for the field's response): 19 s on 16 vCPUs (AMD EPYC).", "pydefect, finite-size charge corrections, 15 runs: 1 to 3 s each on 4 vCPUs (AMD EPYC), summing to 28 s.", "Its runs, timed or not, include those on the perfect crystal, and the semilocal search for the defect's structures."]}}